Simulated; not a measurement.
{"formula": "LaInWO6", "space_group": "P-31c", "property": "surface energy and band edges", "of": {"face": "(1 0 -1 2)", "termination": "O, with 2 O at 0.14 Å beneath it as cut"}, "method": {"name": "r²SCAN on a slab, with HSE06 for the band edges that are marked so", "program": "dft", "known_error": "In our tests on ten faces, ionisation energies were on average 0.4 eV off in HSE06 and 0.8 in r²SCAN, and up to 1.1 and 1.7 too low (MgO), and seven faces' affinities 0.3 and 0.4 eV off on average, and up to 0.9 and 1.2; the surface energy is untested."}, "notes": ["The band edges are the crystal's own, and leave out the face's states in the gap.", "The cut breaks 5.4 La–O (2.46 Å), 2.7 In–O (2.15 Å) and 2.7 W–O (1.93 Å) bonds per nm², for the two new faces together.", "The slab is bare and stoichiometric. A learned potential (PET-OMat) chose its cut and starting positions, from which r²SCAN relaxed it, with its middle held. A reconstruction may have been missed.", "The values leave out spin–orbit coupling.", "The remaining notes are on the crystal's structure and ground state.", "In a wide-gap oxide of Ti, V, Nb, Ta, Mo or W, the gap in r²SCAN is typically 0 to 15% below the measured edge of absorption, by our tests."], "values": {"surface_energy_J_per_m2": 0.8, "ionisation_energy_eV": 7.18, "electron_affinity_eV": 4.04, "ionisation_energy_hse06_eV": 7.9, "electron_affinity_hse06_eV": 3.75, "gap_at_face_eV": 2.76, "filled_surface_states_above_valence_top_eV": 0.38, "tensile_surface_stress_averaged_over_directions_N_per_m": 1.1, "outer_atoms_move_out_from_slab_middle_A": {"O": 0.01}}, "structure": {"cell": {"a": 5.408, "c": 10.158}, "sites": [["La", "2b", 0, 0, 0], ["In", "2c", "1/3", "2/3", 0.25], ["W", "2d", "2/3", "1/3", 0.25], ["O", "12i", 0.0318, 0.3835, 0.6419]], "relaxed_in": "r²SCAN", "starting_structure": "a calculated one from the Alexandria database", "slab": {"atoms": 90, "thickness_A": 17.2, "surface_cell": {"a": 5.41, "b": 13.82, "gamma": 90.0}}}, "ground_state": {"method": "r²SCAN", "program": "dft", "energy_above_hull_meV_per_atom": 97, "magnetic_order": "none"}, "run_times": {"this_property": ["The learned potential PET-OMat, first guess at the structure, which DFT may not use (18 atoms): 7 s on 4 vCPUs (AMD EPYC).", "The learned potential PET-OMat, screening and relaxations of candidate slabs, 3 runs (at most 128 atoms): from 2.4 min (1 face) to 9.7 min (14 faces) on 16 vCPUs, summing to 15 min.", "r²SCAN relaxation in a fixed cell, 6 runs (6 k-points, cell with vacuum): from 37 s (54 atoms, 9 steps) to 2.4 min (72 atoms, 13 steps) on 16 vCPUs (Intel Xeon), summing to 7.0 min.", "r²SCAN single point, 9 runs: from 15 s (54 atoms, 6 k-points, cell with vacuum) to 64 s (90 atoms, 8 k-points, cell with vacuum) on 16 vCPUs, summing to 5.0 min.", "r²SCAN single point, 2 runs (18 atoms): 22 s (56 k-points) and 27 s (48 k-points) on 4 vCPUs (Intel Xeon).", "r²SCAN single point with band energies, 2 runs (90 atoms, 8 k-points, bands at 22 k-points, cell with vacuum): 98 s to 2.4 min each on 16 vCPUs (Intel Xeon).", "r²SCAN single point with band energies (18 atoms, 32 k-points, bands at 1 k-point): 12 s on 4 vCPUs (Intel Xeon).", "HSE06 single point with band energies (18 atoms, 32 k-points, bands at 1 k-point): 25 s on 16 vCPUs (AMD EPYC).", "HSE06 single point, 2 runs (54 atoms, cell with vacuum): 89 s (3 k-points) and 2.5 min (6 k-points) on 16 vCPUs (Intel Xeon).", "Together these used 9.6 vCPU-hours.", "These runs were for 4 cuts of its faces together."]}}